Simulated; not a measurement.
{"formula": "NbBS", "space_group": "R-3m", "property": "surface energy and work function", "of": {"face": "(0 0 0 1)", "termination": "S, with Nb at 1.63 Å beneath it as cut"}, "method": {"name": "r²SCAN+rVV10 on a slab", "program": "dft", "known_error": "In our r²SCAN tests, work functions were 0.2 eV too low on average and up to 0.7 (37 faces of 16 crystals), and five elements' mean surface energies within 21% of measurement; compounds' are untested."}, "notes": ["The surface stress is rough: in our test on one face of a metal, it went from 0.8 to 1.9 N/m with the mesh and the thickness.", "Layers, chains or molecules can stay where the learned potential left them, with forces under the limit, so the outer atoms' moves are unsure.", "The cut breaks no bond between nearest neighbours.", "The slab is bare and stoichiometric. A learned potential (PET-OMat) chose its cut and starting positions, from which r²SCAN+rVV10 relaxed it. A reconstruction may have been missed, and no other thickness was tried."], "caution": "The crystal's structure or ground state is in some doubt; see the notes after the results.", "structure": {"cell": {"a": 3.201, "c": 28.603}, "sites": [["Nb", "6c", 0, 0, 0.0554], ["B", "6c", 0, 0, 0.3336], ["S", "6c", 0, 0, 0.2208]], "relaxed_in": "r²SCAN+rVV10", "starting_structure": "a calculated one from the Open Quantum Materials Database", "slab": {"atoms": 12, "thickness_A": 19.1, "surface_cell": {"a": 3.2, "b": 3.2, "gamma": 120.0}}}, "values": {"surface_energy_J_per_m2": 0.21, "cleavage_energy_meV_per_A2": 25.9, "work_function_eV": 5.84, "tensile_surface_stress_averaged_over_directions_N_per_m": 0.0, "outer_atoms_move_out_from_slab_middle_A": {"S": 0.0}}, "ground_state": {"method": "r²SCAN+rVV10", "program": "dft", "energy_above_hull_meV_per_atom": 18, "magnetic_order": "none"}, "notes_on_the_results": {"notes": ["The remaining notes are on the crystal's structure and ground state.", "The crystal lies 18 meV per atom above another structure of this formula, one from our own calculations in space group R3m."]}, "run_times": {"this_property": ["The learned potential PET-OMat, first guess at the structure, which DFT may not use (6 atoms): 8 s on 4 vCPUs (Intel Xeon).", "The learned potential PET-OMat, screening and relaxations of candidate slabs (at most 112 atoms, 13 faces): 2.7 min on 16 vCPUs (AMD EPYC).", "r²SCAN+rVV10 relaxation in a fixed cell (12 atoms, 144 k-points, cell with vacuum, 2 steps): 11 s on 4 vCPUs (AMD EPYC).", "r²SCAN+rVV10 single point, 2 runs: 8 s (12 atoms, 289 k-points, cell with vacuum) and 28 s (6 atoms, 2,023 k-points) on 4 vCPUs.", "Together these used 47 vCPU-minutes."]}}